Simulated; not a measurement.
{"series": "Monolayers with Zr on the site of an anion beside a vacancy on the site of an anion across the layer", "what_changes": "the host", "about": "These values are gathered from the members' own records, and the series may have further members that aren't given here. A pair of members is compared in the methods that have both. The methods disagree on it if two put it in opposite orders, each by more than any stated margin, and it's otherwise too close to tell if one is within that margin. Signs are counted likewise. A percentage is null where the mean size is within the margin. Agreement between methods doesn't show that they're right.", "quantities": [{"quantity": "the neutral defect's formation energy, with every element from its own phase, in eV", "methods_and_checks": ["Plane-wave DFT, of single defects or pairs in free-standing monolayers, in cells of 72 to 252 sites at Γ, with no spin–orbit coupling. Each charge's lowest shape and spin was searched for, and charged cells are corrected to a lone defect. HSE06, r²SCAN+rVV10 and rev-vdW-DF2 are relaxed on their own lattices. The screened hybrid, whose exact exchange follows the sheet's screening, is a single point on HSE06's structure. X_Y is X on a site of Y, v a vacancy, ad an adatom and i an interstitial. The levels missed their lab check, by about 15% of the gap against 12 that were measured on substrates, and ordered those no better than chance. HSE06's type of doping was right in 24 of 26 cases. No formation energy was checked against a measurement."], "members": [{"member": "Zr_S–v_S(across) in ZrS₂", "note": "The defect overlaps its images, so this value depends on the cell's size. In r²SCAN+rVV10 it moves by +0.16 eV from Γ to the zone's boundary. In r²SCAN+rVV10 and rev-vdW-DF2 a carrier spreads over the cell, unlike in HSE06. At the charge 0, r²SCAN+rVV10 has another shape or spin than HSE06, and rev-vdW-DF2 starts from that.", "HSE06": 7.65, "r²SCAN+rVV10": 7.78, "rev-vdW-DF2": 6.97}, {"member": "Zr_Se–v_Se(across) in ZrSe₂", "note": "The defect overlaps its images, so this value depends on the cell's size. In r²SCAN+rVV10 it moves by +0.35 eV from Γ to the zone's boundary. In r²SCAN+rVV10 and rev-vdW-DF2 a carrier spreads over the cell, unlike in HSE06. At the charge 0, r²SCAN+rVV10 has another shape or spin than HSE06, and rev-vdW-DF2 starts from that.", "HSE06": 7.32, "r²SCAN+rVV10": 7.29, "rev-vdW-DF2": 6.29}], "agreement": {"margin": 0.1, "all methods": {"on_each_member's_sign": {"agree": 2, "disagree": 0}, "on_each_pair's_order": {"agree": 1, "disagree": 0}}, "r²SCAN+rVV10 against HSE06": {"on_each_member's_sign": {"agree": 2, "disagree": 0}, "on_each_pair's_order": {"agree": 1, "disagree": 0}, "mean_difference": 0.05, "mean_absolute_difference_as_percent_of_the_mean_size": 1.1, "mean_absolute_difference_in_changes_between_members_as_percent_of_their_mean_size": 48.5}, "rev-vdW-DF2 against HSE06": {"on_each_member's_sign": {"agree": 2, "disagree": 0}, "on_each_pair's_order": {"agree": 1, "disagree": 0}, "mean_difference": -0.855, "mean_absolute_difference_as_percent_of_the_mean_size": 11.4, "mean_absolute_difference_in_changes_between_members_as_percent_of_their_mean_size": 106.1}}}, {"quantity": "the (+1/0) level, in eV above the middle of each method's own gap", "methods_and_checks": ["Plane-wave DFT, of single defects or pairs in free-standing monolayers, in cells of 72 to 252 sites at Γ, with no spin–orbit coupling. Each charge's lowest shape and spin was searched for, and charged cells are corrected to a lone defect. HSE06, r²SCAN+rVV10 and rev-vdW-DF2 are relaxed on their own lattices. The screened hybrid, whose exact exchange follows the sheet's screening, is a single point on HSE06's structure. X_Y is X on a site of Y, v a vacancy, ad an adatom and i an interstitial. The levels missed their lab check, by about 15% of the gap against 12 that were measured on substrates, and ordered those no better than chance. HSE06's type of doping was right in 24 of 26 cases. No formation energy was checked against a measurement."], "members": [{"member": "Zr_S–v_S(across) in ZrS₂", "note": "HSE06's gap is 2.05 eV. In r²SCAN+rVV10, rev-vdW-DF2 and r²SCAN+rVV10 with spin–orbit coupling a carrier spreads over the cell, unlike in HSE06. At the charge 0, r²SCAN+rVV10 has another shape or spin than HSE06, and rev-vdW-DF2 starts from that. At the charge +1 the same atoms were 0.2 eV lower as another defect, in r²SCAN+rVV10's rough search, though against the neutral state the counted one then gained most of that in the main cell.", "HSE06": 0.7, "screened hybrid": 0.69, "r²SCAN+rVV10": 0.57, "rev-vdW-DF2": 0.38}, {"member": "Zr_Se–v_Se(across) in ZrSe₂", "note": "HSE06's gap is 1.21 eV. In r²SCAN+rVV10, rev-vdW-DF2 and r²SCAN+rVV10 with spin–orbit coupling a carrier spreads over the cell, unlike in HSE06. At the charge 0, r²SCAN+rVV10 has another shape or spin than HSE06, and rev-vdW-DF2 starts from that.", "HSE06": 0.4, "screened hybrid": 0.39, "r²SCAN+rVV10": 0.27, "rev-vdW-DF2": 0.1}], "agreement": {"margin": 0.1, "all methods": {"on_each_member's_sign": {"agree": 1, "disagree": 0, "too_close_to_tell": 1}, "on_each_pair's_order": {"agree": 1, "disagree": 0}}, "screened hybrid against HSE06": {"on_each_member's_sign": {"agree": 2, "disagree": 0}, "on_each_pair's_order": {"agree": 1, "disagree": 0}, "mean_difference": -0.01, "mean_absolute_difference_as_percent_of_the_mean_size": 1.8, "mean_absolute_difference_in_changes_between_members_as_percent_of_their_mean_size": 0.0}, "r²SCAN+rVV10 against HSE06": {"on_each_member's_sign": {"agree": 2, "disagree": 0}, "on_each_pair's_order": {"agree": 1, "disagree": 0}, "mean_difference": -0.13, "mean_absolute_difference_as_percent_of_the_mean_size": 23.6, "mean_absolute_difference_in_changes_between_members_as_percent_of_their_mean_size": 0.0}, "rev-vdW-DF2 against HSE06": {"on_each_member's_sign": {"agree": 1, "disagree": 0, "too_close_to_tell": 1}, "on_each_pair's_order": {"agree": 1, "disagree": 0}, "mean_difference": -0.31, "mean_absolute_difference_as_percent_of_the_mean_size": 56.4, "mean_absolute_difference_in_changes_between_members_as_percent_of_their_mean_size": 6.7}}}]}